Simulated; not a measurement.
{"formula": "La5Zn", "space_group": "P4/mmm", "property": "magnetic ground state among collinear orders", "method": {"name": "r²SCAN", "program": "dft", "known_error": "On metals with no moment on V to Ni or in an f shell in our tests, it told rightly whether a magnet has a net moment or is an antiferromagnet in 4 of 7, gave moments to 7 of 18 that have no magnetic order, and made weak magnets' moments several times too large. Its competing phases and elements may have used any of our builds. Put on one zero, their energies agreed within 0.13 meV per atom in nine of ten, but about one magnetic run in fifty ended in another state."}, "notes": ["The moments are spins alone, and a site's is that within a sphere whose radius is about 0.4 of its atom's shortest bond.", "A label such as La2 counts that element's sites, in the structure's order.", "r²SCAN can give a metal moments that are too large, or that the real one lacks, and can choose the wrong order."], "caution": "Some of these results are doubtful; see the notes after them.", "structure": {"cell": {"a": 3.808, "c": 14.276}, "sites": [["La", "1a", 0, 0, 0], ["La", "2g", 0, 0, 0.3732], ["La", "2h", 0.5, 0.5, 0.1845], ["Zn", "1d", 0.5, 0.5, 0.5]], "relaxed_in": "r²SCAN", "starting_structure": "a calculated one from the Alexandria database"}, "values": {"magnetic_order": "antiferromagnetic", "kind_of_order_is_decided_in_this_method": true, "net_moment_μB_per_formula_unit": 0.0, "site_moments_μB": {"La2": [0.26, -0.26], "La3": [0.06, -0.06]}, "list_of_orders": [{"order": "the ground state's order (spins opposed in all of the La2–La2 pairs at 3.57 Å and none at 3.82 Å)", "energy_meV_per_magnetic_atom": -46}, {"order": "spins opposed in none of the La2–La2 pairs at 3.57 Å, none of the La1–La1 pairs at 3.82 Å, none of the La2–La2 pairs at 3.82 Å and all of the La1–La2 pairs at 5.22 Å", "energy_meV_per_magnetic_atom": 0}, {"order": "spins opposed in all of the La2–La2 pairs at 3.57 Å, none of the La1–La1 pairs at 3.82 Å, none of the La2–La2 pairs at 3.82 Å and all of the La1–La2 pairs at 5.22 Å", "energy_meV_per_magnetic_atom": 13.4}]}, "ground_state": {"method": "r²SCAN", "program": "dft", "energy_above_hull_meV_per_atom": 0}, "notes_on_the_results": {"notes": ["By their coarse meshes of k-points, the list's energies can be several meV off.", "Spins are opposed in all of the La2–La2 pairs at 3.62 Å and in none at 3.81 Å. The spins form alternating (001) layers, 3.6 to 10.7 Å apart.", "This is the lowest state found from 14 collinear starts. The list's distances and energies, per magnetic atom, are from rougher runs with fewer k-points, on the structure relaxed from parallel spins. With the two compared states relaxed and with the full k-points, this state lies 49 meV per magnetic atom below the state that parallel spins led to. Some spins of a parallel start turned over by themselves, so there is no relaxed parallel state to compare with. The list leaves out further states, from +26 up. The atoms that count as magnetic here are 2/5 of the La."]}}